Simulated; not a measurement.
{"formula": "Ca6AgAu2", "space_group": "Immm", "property": "vacancy", "of": {"defect": "Au vacancy", "site": ["Au", "4j", 0.5, 0, 0.1333], "charge": 0}, "method": {"name": "r²SCAN supercell, relaxed in a fixed cell", "program": "dft", "known_error": "In 25 pure metals the vacancy's energy was 0.3 eV from the measured one on average and up to 1.1 eV off; no alloy or metallic compound was checked, and of magnetic compounds only two oxides, whose O vacancies were 0.3 and 0.9 eV too high."}, "notes": ["It is in a supercell of 54 atoms that repeats every 10.1 Å.", "In the compound the chemical potential of Au is at most its element's, and wherever it is lower, the vacancy costs less by as much.", "An element's sites are numbered in the order in which the structure lists them.", "The values leave out spin–orbit coupling."], "structure": {"cell": {"a": 9.702, "b": 10.101, "c": 11.138}, "sites": [["Ca", "8l", 0, 0.1909, 0.2454], ["Ca", "8m", 0.3145, 0, 0.3429], ["Ca", "8n", 0.2862, 0.1751, 0], ["Ag", "2a", 0, 0, 0], ["Ag", "2c", 0.5, 0.5, 0], ["Au", "4g", 0, 0.3103, 0], ["Au", "4j", 0.5, 0, 0.1333]], "relaxed_in": "r²SCAN", "starting_structure": "a calculated one from the Alexandria database"}, "values": {"formation_energy_with_its_atom_put_in_its_element_eV": 2.02, "the_same_with_no_atom_moved_eV": 2.11, "element_as": "fcc Au (space group Fm-3m)", "change_of_net_moment_muB": 0.0}, "ground_state": {"method": "r²SCAN", "program": "dft", "energy_above_hull_meV_per_atom": 44, "magnetic_order": "none"}, "notes_on_the_results": {"notes": ["Of the sites that DFT relaxed, the cheapest is Au2.", "Relaxing moves the nearest atoms: 8 Ca by between 0.04 Å inwards and 0.16 Å outwards; 1 Au by 0.06 Å inwards.", "A learned potential (PET-OMat) gave DFT its first guesses, and found no other low minimum by pushing the atoms around this vacancy. Also relaxed: Au1, 0.06 eV higher (its largest move is Ag's 0.14 Å)."]}, "run_times": {"this_property": ["The learned potential PET-OMat, relaxations of a supercell with a vacancy (53 atoms, 2 defect positions): 34 s on 16 vCPUs (Intel Xeon).", "r²SCAN relaxation in a fixed cell, 3 runs (9 k-points, 4 steps): from 22 s (54 atoms) to 70 s (53 atoms) on 16 vCPUs, summing to 2.2 min.", "r²SCAN single point, 9 runs: from 30 s (53 atoms, 9 k-points) to 3.0 min (53 atoms, 9 k-points, spin-polarised) on 16 vCPUs, summing to 15 min.", "r²SCAN single point (18 atoms, 3×3×3 k-mesh): 20 s on 4 vCPUs (Intel Xeon).", "Together these used 4.7 vCPU-hours.", "Its runs, timed or not, include those on the perfect crystal, but not any shared ones behind its element's energy."]}}